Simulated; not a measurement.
{"material": "amorphous Hf₇₂Si₁₉Zr₉ oxynitride with 50% N", "nominal_atomic_percent": {"Hf": 27.69, "N": 30.77, "O": 30.77, "Si": 7.31, "Zr": 3.46}, "how_its_cells_were_made": "The learned potential PET-MAD-S 1.6 cooled 6 melts of about 101 atoms (starting temperature 4300 to 4500 K) at 94 to 290 K/ps, with its pressure corrected to DFT's, to 45% of their starting temperature, and then to 300 K in a few ps. VASP, in r²SCAN+rVV10 without spin, then relaxed each glass's atoms and volume at 0 K. Springs kept the hot anions from pairing. So fast a quench leaves more disorder than a real glass has, and the composition may really crystallise or unmix.", "cell": "Number 1 of 6. One cell's values scatter about the glass's.", "atoms_in_the_cell": {"Hf": 29, "N": 32, "O": 32, "Si": 7, "Zr": 4}, "structure": {"method": "A learned potential's quench, last relaxed in r²SCAN+rVV10 by our DFT code.", "cubic_cell_side_angstrom": 10.967, "positions_angstrom": {"Hf": [[1.11, 3.87, 5.9], [6.51, 10.52, 8.47], [6.36, 10.04, 3.05], [6.94, 3.24, 2.27], [0.89, 0.02, 5.62], [8.46, 9.03, 5.69], [3.07, 1.66, 7.26], [2.84, 3.65, 1.15], [1.91, 7.1, 6.22], [3.96, 4.25, 4.31], [9.48, 6.2, 5.77], [0.46, 4.49, 9.01], [5.07, 6.99, 2.84], [10.54, 5.97, 0.54], [7.41, 0.69, 0.46], [6.22, 1.42, 5.41], [9.19, 0.46, 3.48], [9.86, 2.84, 0.43], [10.05, 0.66, 8.97], [7.59, 6.97, 8.33], [3.59, 9.55, 4.74], [5.83, 2.92, 9.86], [1.24, 0.45, 1.64], [3.78, 4.64, 7.56], [5.92, 8.37, 0.11], [3.17, 9.48, 7.96], [8.2, 6.63, 2.52], [2.57, 6.69, 1.13], [5.58, 7.24, 6.07]], "N": [[3.22, 8.09, 2.79], [7.63, 10.9, 4.76], [6.69, 8.12, 2.12], [5.84, 0.89, 10.08], [5.76, 5.54, 7.4], [0.66, 2.55, 1.54], [6.74, 8.67, 7.5], [6.72, 6.57, 10.18], [4.93, 0.16, 4.34], [9.41, 4.68, 1.83], [1.35, 8.37, 7.96], [1.67, 4.98, 0.17], [4.91, 4.1, 0.27], [6.28, 1.21, 2.08], [2.65, 2.86, 3.36], [3.72, 8.1, 6.44], [9.16, 7.78, 4.09], [3.14, 1.58, 0.87], [0.07, 3.79, 4.12], [4.81, 10.0, 1.37], [2.61, 10.72, 3.06], [8.68, 2.47, 3.19], [2.89, 10.71, 6.36], [9.25, 7.49, 1.01], [0.03, 6.51, 9.52], [10.81, 10.58, 7.32], [4.63, 6.89, 0.74], [9.58, 0.71, 0.13], [2.75, 5.2, 5.77], [6.51, 5.36, 2.01], [1.33, 1.89, 6.14], [9.56, 7.97, 7.2]], "O": [[10.83, 2.45, 9.42], [2.43, 7.73, 10.36], [0.74, 7.01, 2.0], [2.02, 3.52, 7.95], [5.46, 2.93, 3.76], [1.51, 8.87, 5.0], [2.83, 0.35, 8.91], [7.0, 3.21, 6.09], [8.36, 5.3, 7.31], [10.15, 10.05, 4.71], [4.76, 9.42, 9.39], [5.47, 8.55, 4.38], [0.38, 6.61, 4.98], [7.21, 3.55, 8.67], [10.86, 4.94, 7.03], [8.21, 10.37, 2.05], [8.65, 5.07, 4.27], [2.3, 9.94, 0.61], [7.5, 9.68, 10.5], [8.21, 0.55, 8.37], [4.34, 2.95, 8.57], [7.65, 2.75, 0.34], [10.83, 9.87, 2.04], [10.3, 9.47, 9.54], [9.81, 4.47, 10.24], [2.4, 6.07, 8.26], [7.56, 7.11, 5.76], [4.11, 3.03, 6.06], [0.35, 1.1, 3.62], [5.53, 0.65, 7.11], [3.44, 5.23, 2.48], [5.2, 5.89, 4.55]], "Si": [[9.52, 3.98, 3.38], [1.51, 7.16, 9.19], [7.03, 4.31, 7.26], [5.76, 5.62, 0.43], [0.95, 2.66, 3.23], [10.69, 9.0, 7.96], [3.25, 9.54, 1.94]], "Zr": [[4.21, 1.32, 2.79], [9.49, 9.4, 0.48], [3.95, 0.19, 10.63], [0.11, 8.25, 3.55]]}}, "density": {"method": "The volume that VASP's r²SCAN+rVV10 gave after the learned potential's quench.", "known_error": "It was 4% from the measured density (root mean square) in 45 oxide glasses and dense films.", "g_per_cm3": 8.43}, "thermal_conductivity": {"method": "Calculated by the harmonic theory of Allen and Feldman, in r²SCAN+rVV10 without spin, by our plane-wave PAW DFT code. That relaxed the cell's atoms again at its volume, to 0.003 eV/Å, and found its force constants by perturbation theory, at 500 eV and Γ. They were interpolated to 4×4×4 wavevectors, with the long-ranged forces of the Born charges. A mode's diffusivity sums its couplings to the others by the heat flux, and we gave that sum's delta function a Gaussian's standard deviation of 1.2 meV, which is four spacings of the lower half of the modes. The modes have Bose–Einstein statistics, and the structure is frozen at every temperature. Anharmonicity, the long free paths of sound waves, any electrons' heat and a film's interfaces are left out.", "known_error": "It usually reads low, and it failed its check on films. For about 55 bulk oxide glasses at room temperature, it gave a median 0.8 of the measured value, and 0.65 to 1.1 for eight in ten. About a quarter of those were measured as diffusivities, which we multiplied by our own heat capacities. For 19 oxide and nitride films the median was 0.8 too, but that range was 0.5 to 1.6, and it predicted the changes between one laboratory's films no better than assuming none. In–Zn and In–Ga–Zn oxides read 0.45 to 0.75, and no oxide of Hf or Zr could be checked. Other temperatures are nearly unchecked, and the cold values can be much lower still, as Si₃N₄'s was at 100 K.", "at_300_k_w_per_m_k": 0.767, "along_x_y_and_z_at_300_k_w_per_m_k": [0.742, 0.836, 0.722], "by_temperature_w_per_m_k": {"100 K": 0.37, "150 K": 0.509, "200 K": 0.62, "250 K": 0.704, "300 K": 0.767, "400 K": 0.847, "500 K": 0.893, "600 K": 0.921}}, "dielectric_response": {"method": "Perturbation theory in r²SCAN+rVV10 by our DFT code, on a shifted 2×2×2 mesh, with the ions' part from the harmonic modes at Γ. One soft mode can dominate that part in a cell.", "known_error": "These weren't themselves checked against measurements. In 356 oxide cells both constants were a median 2% above those of a method in VASP, whose static constant erred by about 25% against measured oxides. That one was 1.6 to 1.8 times too high for five of nine films with much La or Zr, and only 0.4 to 0.6 of the four highest measured constants, those of Nb₂O₅, SrTa₂O₆, LaLuO₃ and a bismuth borate.", "electronic_dielectric_constant": 5.54, "static_dielectric_constant": 21.5, "mean_born_charges_e": {"Hf": 4.82, "N": -3.13, "O": -2.58, "Si": 3.32, "Zr": 4.98}}, "notes_on_the_results": {"remarks": ["1 of the 6 melts showed Bragg peaks at first, and ended amorphous only when cooled again, faster."]}, "run_times": ["r²SCAN+rVV10 relaxation, perturbation theory with a field and Allen–Feldman sums in our DFT code (104 atoms): 852 s on 16 vCPUs (AMD EPYC)."]}